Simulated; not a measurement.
{"formula": "ZrO2", "space_group": "P2_1/c", "property": "point defect", "of": {"defect": "Sc on Zr's site"}, "method": {"name": "HSE06 supercell at one k-point, with the atoms relaxed from where r²SCAN left them after a search in PBEsol, and corrected for its size, with r²SCAN's changes of energy in a larger supercell of 144 atoms", "program": "VASP 6.6.1, with our DFT code for the band gap and the permittivities, and pydefect 0.10.1 for the correction", "known_error": "Only two deep acceptors' levels were checked, which were 0.06 and 0.13 eV deeper than measured; it binds localised holes less deeply than our study in r²SCAN, by up to 2 eV in the widest gaps; those tests had no larger supercell and no relaxation in the hybrid."}, "notes": ["Charges from +3 to −1 were calculated, in a supercell of 72 atoms whose images lie 9.6 Å apart. There, at one mean-value k-point, away from Γ, VASP relaxed 51 defect structures with PBEsol, and then, with r²SCAN, the best at each charge that the defect held. A relaxation stops, often at its first step in the second functional, once it is predicted to gain under 4 meV more in the first or 8 meV in the second, and that gain is counted. One that runs out of steps may have up to 50 meV left. The size correction (after Kumagai and Oba) uses a static permittivity of 17 to 23 by axis.", "Where Sc has a partly filled d or f shell, its levels are less sure, since its starting structures and spins are r²SCAN's, and a hybrid too can misplace such a shell.", "This Sc has no valence electron left to give once the defect's charge is −1, so at +1 the further holes are on the host's atoms, some of which may have formed a new bond. Only the nearest neighbours are listed, so longer bonds may be left out.", "The remaining notes are on the crystal's structure and ground state.", "The gap in r²SCAN is typically 20 to 30% too narrow, by our tests."], "caution": "Some of these results are doubtful; see the notes after them.", "structure": {"cell": {"a": 5.154, "b": 5.225, "c": 5.332, "beta": 99.41}, "sites": [["Zr", "4e", 0.2239, 0.0422, 0.2903], ["O", "4e", 0.0503, 0.7427, 0.5222], ["O", "4e", 0.4313, 0.1674, 0.6551]], "relaxed_in": "r²SCAN", "starting_structure": "a measured one from the Crystallography Open Database"}, "values": {"host_band_gap_eV": 5.26, "stable_charges": null, "transition_levels": [{"charges": "+1/-1", "above_valence_band_eV": null, "below_conduction_band_eV": null}]}, "ground_state": {"method": "r²SCAN", "program": "our DFT code", "energy_above_hull_meV_per_atom": 0, "magnetic_order": "none"}, "notes_on_the_results": {"notes": ["VASP then relaxed the perfect cell and five of the defect's structures in HSE06, on the same lattice. The perfect cell's atoms moved by up to 0.01 Å, which gained 0.03 eV, and the defect's structures were given the same moves beforehand. The valence-band top is the perfect cell's highest level, moved by r²SCAN's step from its k-point to the true top. The gap of 5.26 eV is HSE06's by our DFT code on r²SCAN's structure, plus the 0.05 eV by which relaxing widened it at the cell's k-point.", "The study in r²SCAN has these doubts. At a charge of +2 the last hole lies on the host, is repelled by the defect, and is bound by less than the valence-band top moves from r²SCAN to HSE06, so that charge isn't counted. At a charge of +1, but for the move of the valence-band top to HSE06's, holes are bound hardly more deeply than in the perfect crystal, if at all, and may lie on the host. So that charge isn't counted. The charge 0 misses being stable by 0.12 eV. But its hole is taken to move with the valence-band top from r²SCAN to HSE06, which adds 0.70 eV, while those at +1 aren't, in much the same structure. So it may be stable, and its energy and levels aren't settled. Whether a charge more positive than 0 is stable isn't known, since that turns on an energy that this method can't give. The hybrid started only from its structures, so a level beside a charge of +1 isn't settled here either.", "A charge of +2 isn't counted, since in r²SCAN the last carrier at +2 lies on the host, and is repelled by the defect.", "With r²SCAN, VASP also relaxed the states that are stable or nearly so in a larger supercell, of 144 atoms whose images lie 12.5 Å apart, and corrected them likewise. That changed their energies by +0.04 eV at +2, +0.07 eV at +1, +0.01 eV at 0 and +0.01 eV at −1. HSE06 wasn't run in that cell, and its energies at those charges are given the same changes.", "As the Fermi level rises through the gap, the defect's charge seems to go from +2 to +1, then −1. (+2/+1) isn't settled, and came out 0.38 eV above the valence-band top and 4.87 eV below the conduction-band bottom. (+1/−1) isn't settled, and came out 1.01 eV above the valence-band top and 4.25 eV below the conduction-band bottom. It takes more than one electron at once (negative U), and there the charge 0 lies 0.38 eV higher.", "Counting from the valence-band top, the study from r²SCAN's energies, in HSE06's gap of 5.21 eV on r²SCAN's structure, has (+2/+1) at 0.42 eV; (+1/−1) at 0.88 eV. Not all of that study's levels are settled.", "At a charge of −1, it has 7 O at 2.07 to 2.34 Å, where Zr had 7 O at 2.05 to 2.27 Å. At a charge of +1, it has 7 O at 2.07 to 2.26 Å, where Zr had 7 O at 2.05 to 2.27 Å, and one O atom has moved 0.9 Å off its site. At a charge of +2, with one unpaired electron and 87% of the atoms' spin on two O, it has 7 O at 2.04 to 2.21 Å, where Zr had 7 O at 2.05 to 2.27 Å, and lies 0.4 Å off the site, and 2 O atoms have moved 0.7 to 1.0 Å off their sites.", "At a charge of +3 the run of a structure that isn't among the stable ones in r²SCAN didn't finish soundly, and is left out.", "The defect's own relaxation in HSE06 gained 0.14 eV at +2, 0.03 eV at +1, 0.02 eV at 0 and 0.01 eV at −1.", "The following capture's numbers are only for information, and aren't settled, since one of its two states isn't counted as stable. At a charge of 0 the defect can capture an electron from the conduction-band bottom, which frees 4.63 eV. The atoms then move, by 2.4 amu^½ Å in mass-weighted distance, and give 1.28 eV to phonons, so the emission peaks at 3.35 eV. Of that relaxation, 0.34 eV is the correction for the cell's size, mostly for the ions' polarisation beyond it. The motion and its forces are only those within the cell. By the forces that set off that motion, the phonons' mean energy is 53 meV, and so the Huang–Rhys factor is 24. That makes the band 0.61 eV wide at half its height in the cold, and 0.70 eV at 300 K. The two states' parabolas cross 2.2 eV up, which is the classical barrier to capture without light. Any error in HSE06's gap passes into these energies. This capture is at the level (0/−1), 0.62 eV above the valence-band top and 4.63 eV below the conduction-band bottom. That isn't among the levels above, since the state at a charge of 0 misses being stable by 0.38 eV where it comes nearest. In that state, with one unpaired electron and 73% of the atoms' spin on one O, it has 7 O at 2.06 to 2.36 Å, where Zr had 7 O at 2.05 to 2.27 Å.", "HSE06 often makes so wide a gap too narrow, by a few tenths of an eV or, in the widest, by over 2 eV, so levels may lie further from one edge or both than is given, and one just inside the true gap may be missed."]}, "run_times": {"this_property": ["Our DFT code, r²SCAN single point (12 atoms, 72 k-points): 8 s on 4 vCPUs (AMD EPYC).", "Our DFT code, HSE06 single point with band energies (12 atoms, 40 k-points, bands at 5 k-points): 29 s on 16 vCPUs (AMD EPYC).", "Our DFT code, r²SCAN single point with band energies (12 atoms, 126 k-points, bands at 4 k-points): 7 s on 4 vCPUs (AMD EPYC).", "Our DFT code, r²SCAN DFPT Γ-point phonons, permittivity and Born charges with their ground state (12 atoms, 72 k-points, further k-points of its own for the field's response): 28 s on 16 vCPUs (Intel Xeon).", "pydefect, finite-size charge corrections, 69 runs: 2 to 4 s each on 4 vCPUs (AMD EPYC), summing to 2.9 min.", "Its runs, timed or not, include those on the perfect crystal, and the semilocal search for the defect's structures."]}}